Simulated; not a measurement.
{"formula": "Mn3Ge", "space_group": "P6_3/mmc", "property": "relaxed structure and formation energy", "method": {"name": "r²SCAN", "program": "dft", "known_error": "On magnetic metals in our tests, it missed measured formation enthalpies by 0.08 eV per atom and volumes by 2% on average."}, "notes": ["A learned potential took the relaxation's first steps, and DFT finished it. No distortion of lower symmetry was looked for, except any that an order of spins or orbitals brings, so the crystal may be unstable against one.", "The hull is built from a list of measured and predicted phases of these elements, in the same method. Most of those were relaxed by a learned potential and then loosely by DFT, which in a few left the potential's cell as it was.", "In our tests the cohesive energies of 22 transition metals missed by 0.4 eV per atom on average, and a compound carries its elements' errors in proportion.", "The states at the Fermi level are averaged over about 0.1 eV.", "The formation energy is relative to antiferromagnetic δ-Mn (lower in r²SCAN than its usual form) and diamond Ge.", "A real form can lie above another if it is made at high pressure or temperature. DFT can also misrank two forms, as r²SCAN puts rutile above anatase, and hcp Co above bcc.", "r²SCAN can give a metal moments that are too large, or that the real one lacks, and can choose the wrong order.", "r²SCAN's large moments on Mn made several metals' volumes over 5% too large in our tests."], "caution": "Some of these results are doubtful; see the notes after them.", "structure": {"cell": {"a": 5.35, "c": 4.41}, "sites": [["Mn", "6h", 0.8339, 0.6678, 0.25], ["Ge", "2c", "1/3", "2/3", 0.25]], "relaxed_in": "r²SCAN", "before_relaxation": {"source": "a calculated one from the Materials Project", "space_group": "P6_3/mmc", "cell": {"a": 5.178, "c": 4.178}, "sites": [["Mn", "6h", 0.8387, 0.6774, 0.25], ["Ge", "2c", "1/3", "2/3", 0.25]]}}, "values": {"formation_energy_eV_per_atom": -0.117, "energy_above_hull_meV_per_atom": 31, "cohesive_energy_eV_per_atom": 3.51, "band_gap_eV": 0.0, "states_at_fermi_level_per_eV_per_atom": 0.59, "unenhanced_sommerfeld_coefficient_mJ_per_K2_per_mol_of_atoms": 1.38, "density_g_per_cm3": 7.21, "volume_Å3_per_atom": 13.66, "magnetic_order": "ferrimagnetic", "kind_of_order_is_decided_in_this_method": true, "net_moment_μB_per_formula_unit": 2.64, "dimensions_of_bonding": 3, "is_polar": false, "nearest_neighbours_Å": {"Mn–Ge": 2.67, "Mn–Mn": 2.67}, "neighbours": {"Mn": "8 Mn (2 at 2.67, 2 at 2.68 and 4 at 2.69 Å) and 4 Ge (2 at 2.67 and 2 at 2.69 Å) [anticuboctahedron]", "Ge": "12 Mn (6 at 2.67 and 6 at 2.69 Å) [anticuboctahedron]"}, "shortest_distances_of_other_pairs_Å": {"Ge–Ge": 3.79}, "lowest_mixture_of_other_formulas": [{"formula": "Mn5Ge2", "space_group": "Ibam", "share_of_atoms": 0.875, "formation_energy_eV_per_atom": -0.169, "structure_is_from": "the Materials Project"}, {"formula": "Mn", "share_of_atoms": 0.125}], "energy_above_that_mixture_meV_per_atom": 31}, "measured": ["The measured magnetic order is antiferromagnetic, in an anti-chiral 120° pattern with k = 0, at 10 K, by polarised neutron diffraction, on a single crystal (Chen et al., arXiv:2001.09495, 2020).", "The measured ordered moment of its Mn atoms is 2.2 ± 0.1 μB, at 10 K, by polarised neutron diffraction, on a single crystal (Chen et al., arXiv:2001.09495, 2020).", "Another published value of the ordered moment of its Mn atoms is about 2.5 μB, at 100 K, by neutron diffraction, on a powder (quoted by Sukhanov et al., arXiv:1906.07640, 2019).", "The measured Néel temperature is about 372 K, with the composition Mn₃.₀₄Ge₀.₉₆, by SQUID magnetometry, on a single crystal (Chen et al., Nature Communications, 2021).", "The measured direction of the moments is in the basal plane, at 10 K, by polarised neutron diffraction, on a single crystal (Chen et al., arXiv:2001.09495, 2020).", "The measured speed of spin waves is 25.83 km/s, in the basal plane, at 5 K, by inelastic neutron scattering, on co-aligned single crystals (Chen et al., arXiv:2001.09495, 2020).", "The measured bulk modulus is 65.9 GPa, at 300 K, by resonant ultrasound spectroscopy, on a single crystal (Theuss et al., arXiv:2203.06650, 2022).", "The measured anomalous Hall conductivity is about 380 S/cm, in size, magnetised in the basal plane, along [01-10], at 5 K, from Hall and longitudinal resistivities, on a single crystal of Mn₃.₀₅Ge₀.₉₅ (Kiyohara et al., arXiv:1511.04619, 2015).", "The measured elastic constants are C₁₃ = 12.5 ± 1.5 GPa, C₃₃ = 201.5 GPa, C₄₄ = 48.4 GPa and C₆₆ = 43 GPa, at 300 K, by resonant ultrasound spectroscopy, on a single crystal (Theuss et al., arXiv:2203.06650, 2022). In a magnet, the spins and their domains can soften a measured modulus.", "The measured elastic constants are C₁₁ = 127 GPa and C₁₂ = 40 ± 2.3 GPa, by resonant ultrasound spectroscopy, on a single crystal (Theuss et al., arXiv:2303.03473, 2023). In a magnet, the spins and their domains can soften a measured modulus.", "A real order can be non-collinear, or repeat over a longer distance than any of the few arrangements that are calculated.", "An ordered moment that is measured by neutrons includes the orbital part, and in an antiferromagnet is lowered by zero-point fluctuations of the spins, while a calculated one is the spin within a sphere.", "Measured on Mn3Ge (phase not stated): Sommerfeld coefficient 5.62 mJ/(K²·mol of atoms) (single crystal, fit over 2-15 K, low-temperature specific heat).", "Measured on Mn3Ge (phase not stated): band gap 0 eV (a metal, no gap).", "Measured on Mn3Ge (D0_22, I4/mmm): saturation moment per atom 0.23 μB (298 K, composition Mn3.4Ge)."], "notes_on_the_results": {"notes": ["Another structure of this formula, one from the Materials Project in space group Pm-3m, lies 15 meV per atom below the crystal. That structure has a formation energy of −0.132 eV per atom and 13.8 Å³ per atom, and is listed with 4 atoms in its primitive cell. On its own mesh of k-points, that structure's gap is zero in r²SCAN (a full calculation may find another magnetic order). The Materials Project or the COD lists a sample in that space group.", "The relaxed crystal is itself among the listed phases, one from the Materials Project, and the Materials Project or the COD lists a sample in its space group.", "A non-collinear magnetic order, of which none was calculated, is likely to be lower.", "In its magnetic order, a distortion strains the crystal by up to 0.6% and shifts atoms by up to 0.06 Å, which is averaged out in the structure that is given."]}, "run_times": {"relaxation_and_ground_state": ["r²SCAN single point, 12 runs (8 atoms, spin-polarised): from 23 s to 1.9 min (both of those: 441 k-points, light settings) on 4 vCPUs (Intel Xeon), summing to 12 min.", "r²SCAN single point, 9 runs (spin-polarised): from 17 s (16 atoms, 288 k-points, light settings) to 54 s (16 atoms, 550 k-points) on 16 vCPUs (Intel Xeon), summing to 4.6 min.", "r²SCAN relaxation, 4 runs (spin-polarised): from 29 s (8 atoms, 441 k-points, 5 steps) to 3.0 min (16 atoms, 180 k-points, 9 steps) on 16 vCPUs (Intel Xeon), summing to 6.6 min.", "r²SCAN single point with band energies (8 atoms, 1,100 k-points, bands at 316 k-points, spin-polarised): 47 s on 16 vCPUs (Intel Xeon).", "Together these used 4.0 vCPU-hours."]}}